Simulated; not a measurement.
{"formula": "Ca2Cu6As5", "space_group": "I4/mmm", "property": "relaxed structure and formation energy", "method": {"name": "r²SCAN", "program": "dft", "known_error": "On compounds other than oxides and halides in our tests, it missed measured formation enthalpies by 0.06 eV per atom and volumes by 1.6% on average. Its competing phases and elements may have used any of our builds. Put on one zero, their energies agreed within 0.13 meV per atom in nine of ten, but about one magnetic run in fifty ended in another state."}, "notes": ["A learned potential took the relaxation's first steps, and DFT finished it. No distortion of lower symmetry was looked for, except any that an order of spins or orbitals brings, so the crystal may be unstable against one.", "The hull is built from a list of measured and predicted phases of these elements, in the same method. Most of those were relaxed by a learned potential and then loosely by DFT, which in a few left the potential's cell as it was.", "In our tests the cohesive energies of 22 transition metals missed by 0.4 eV per atom on average, and a compound carries its elements' errors in proportion.", "The states at the Fermi level are averaged over about 0.1 eV.", "A label such as Cu1 counts that element's sites, in the structure's order.", "The formation energy is relative to fcc Ca, fcc Cu and black As (not its usual form).", "Our list of phases has no other structure of this formula, so none was compared."], "structure": {"cell": {"a": 4.12, "c": 26.17}, "sites": [["Ca", "4e", 0, 0, 0.1478], ["Cu", "4d", 0, 0.5, 0.25], ["Cu", "8g", 0, 0.5, 0.0522], ["As", "2a", 0, 0, 0], ["As", "4e", 0, 0, 0.3007], ["As", "4e", 0, 0, 0.3975]], "relaxed_in": "r²SCAN", "before_relaxation": {"source": "a calculated one, made by putting other elements into a structure from the Materials Project or the Crystallography Open Database and relaxing it with the learned potential PET-OMat", "space_group": "I4/mmm", "cell": {"a": 4.12, "c": 26.794}, "sites": [["Ca", "4e", 0, 0, 0.1494], ["Cu", "4d", 0, 0.5, 0.25], ["Cu", "8g", 0, 0.5, 0.0523], ["As", "2a", 0, 0, 0], ["As", "4e", 0, 0, 0.3008], ["As", "4e", 0, 0, 0.3978]]}}, "values": {"formation_energy_eV_per_atom": -0.431, "energy_above_hull_meV_per_atom": 23, "cohesive_energy_eV_per_atom": 3.65, "band_gap_eV": 0.0, "states_at_fermi_level_per_eV_per_atom": 0.22, "unenhanced_sommerfeld_coefficient_mJ_per_K2_per_mol_of_atoms": 0.52, "density_g_per_cm3": 6.25, "volume_Å3_per_atom": 17.09, "magnetic_order": "none", "dimensions_of_bonding": 3, "is_polar": false, "nearest_neighbours_Å": {"Cu–As": 2.45, "Ca–As": 3.15}, "neighbours": {"Ca": "8 As (4 at 3.15 and 4 at 3.21 Å)", "Cu1": "4 As at 2.45 Å and 4 Cu at 2.91 Å [CuAs₄ tetrahedron, angles 107 to 114°]", "Cu2": "4 As (2 at 2.45 and 2 at 2.47 Å) and 5 Cu (1 at 2.73 and 4 at 2.91 Å) [CuAs₄ tetrahedron, angles 107 to 115°]", "As1": "8 Cu at 2.47 Å", "As2": "4 Cu at 2.45 Å, 1 As at 2.53 Å and 4 Ca at 3.21 Å", "As3": "4 Cu at 2.45 Å, 1 As at 2.53 Å and 4 Ca at 3.15 Å"}, "shortest_distances_of_other_pairs_Å": {"Ca–Cu": 3.24}, "lowest_mixture_of_other_formulas": [{"formula": "CaCu4As2", "space_group": "P4_2/mnm", "share_of_atoms": 0.625, "formation_energy_eV_per_atom": -0.422, "structure_is_by_analogy": true}, {"formula": "Ca2Cu3As4", "space_group": "C222", "share_of_atoms": 0.291, "formation_energy_eV_per_atom": -0.649, "structure_is_from": "our own calculations"}, {"formula": "CuAs10", "space_group": "P-1", "share_of_atoms": 0.085, "formation_energy_eV_per_atom": -0.011, "structure_is_by_analogy": true}], "energy_above_that_mixture_meV_per_atom": 23}, "notes_on_the_results": {"notes": ["Through its 8 As, Ca shares faces with 4 Ca, edges with 4 Ca and 8 Cu, and corners with 16 Cu. Through its 4 As, Cu1 shares edges with 4 Ca and 4 Cu, and corners with 8 Ca and 4 Cu (Cu–As–Cu 114°). Through its 4 As, Cu2 shares edges with 2 Ca and 5 Cu, and corners with 4 Ca and 10 Cu (Cu–As–Cu 108 to 180°).", "The relaxed crystal is itself among the listed phases, one built by analogy with a form of Ca₂Cu₆P₅.", "No lower state came from starting with parallel spins."]}, "run_times": {"relaxation_and_ground_state": ["The learned potential PET-MAD, first guess at the structure, which DFT may not use (13 atoms): 13 s on 4 vCPUs (AMD EPYC).", "r²SCAN single point, 5 runs (13 atoms): from 11 s (144 k-points, spin-polarised, light settings) to 24 s (400 k-points) on 4 vCPUs, summing to 77 s.", "r²SCAN relaxation (13 atoms, 243 k-points, 7 steps): 51 s on 4 vCPUs (Intel Xeon Platinum 8124M).", "r²SCAN single point with band energies (13 atoms, 200 k-points, bands at 106 k-points): 24 s on 4 vCPUs (AMD EPYC 9R45).", "Together these used 11 vCPU-minutes."]}}